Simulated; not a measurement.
{"formula": "SrBiCuSe3", "space_group": "P2_1/m", "property": "phonon spectrum", "method": {"name": "harmonic phonons by finite displacements in r²SCAN+rVV10", "program": "The DFT code for the forces and phonopy 4.13 for the interpolation, with our own scripts for the force constants and sums", "known_error": "In our tests of r²SCAN on insulators without moments, the highest optical frequency at Γ, without any longitudinal shift, was typically 1.3% from the measured one (91 crystals) and the entropy at 298 K 1.2% (62), with nine in ten within about 6 and 4%, but one soft polar mode was 30% too low."}, "notes": ["The force constants are from frozen waves at 8 distinct wavevectors, on a superlattice that is at least 8 Å across.", "The LO–TO splitting is from Born charges and ε∞ found by perturbation theory with r²SCAN.", "The optical frequencies at Γ are without the shift of the longitudinal modes.", "On a superlattice under 10 Å across the displacements may be off by 5% or more, since it has few of the long waves on which they rest.", "The sums over the modes are given whether or not the crystal survives to each temperature, and leave out anharmonicity and thermal expansion.", "An instability between the calculated wavevectors could be missed, as could a weak one to a uniform strain.", "The Debye temperature is that of a Debye spectrum with the same mean frequency, and can lie far from the usual one, which rests on the sound waves.", "The dispersion's lines are in the reciprocal axes of the conventional cell, and run from Γ up to the wave that doubles the primitive cell. A point with * is interpolated, which is least sure for the lowest branches, and can make a real mode imaginary. At ζ = 0 the longitudinal modes have their shift for that direction. On a superlattice under 10 Å across, a low mode with * can be off by half or more, as one was in our test of HfVGe.", "Wavevectors q are in the reciprocal axes of the conventional cell.", "The vibrations are calculated without spin–orbit coupling, which can shift them with such heavy atoms.", "The remaining notes are on the crystal's structure and ground state.", "The ground state's two gaps alone don't show whether spin–orbit coupling has inverted the bands.", "r²SCAN+rVV10 puts Cu's and Ag's filled d levels too high, so such a compound's gap is typically 0.6 to 1.1 eV too narrow, and can close.", "With spin–orbit coupling a gap in r²SCAN+rVV10 is usually too narrow, unless the bands are inverted, so it needn't be nearer the real one than the gap without."], "values": {"has_imaginary_modes": false, "highest_frequency_cm-1": 195, "optical_frequencies_at_gamma_cm-1": [39, 41, 42, 48, 57, 64, 68, 72, 83, 90, 91, 97, 100, 103, 107, 113, 116, 119, 122, 124, 128, 137, 138, 139, 149, 150, 152, 153, 163, 169, 169, 172, 184], "highest_longitudinal_frequency_at_gamma_cm-1": 195, "frequencies_at_zone_boundary_cm-1": {"q = (1/2, 0, 1/2)": [21, 35, 44, 44, 46, 50, 61, 67, 71, 72, 79, 86, 87, 96, 97, 98, 99, 101, 101, 107, 110, 113, 116, 129, 135, 140, 145, 152, 155, 160, 164, 166, 175, 175, 189, 192], "q = (0, 0, 1/2)": [25, 26, 33, 36, 41, 49, 50, 56, 64, 71, 73, 82, 82, 87, 99, 104, 107, 113, 115, 116, 120, 125, 126, 136, 137, 139, 142, 149, 152, 153, 159, 165, 170, 171, 183, 191], "q = (1/2, 0, 0)": [28, 36, 37, 38, 39, 48, 57, 62, 66, 76, 78, 83, 84, 91, 98, 100, 101, 103, 105, 112, 115, 121, 125, 126, 140, 141, 144, 151, 152, 155, 164, 169, 172, 177, 186, 189], "q = (0, 1/2, 1/2)": [47, 47, 54, 54, 68, 68, 72, 72, 74, 74, 78, 78, 88, 88, 93, 93, 103, 103, 123, 123, 125, 125, 134, 134, 144, 144, 148, 148, 155, 155, 158, 158, 166, 166, 179, 179], "q = (0, 1/2, 0)": [47, 47, 54, 54, 65, 65, 71, 71, 74, 74, 79, 79, 88, 88, 96, 96, 109, 109, 121, 121, 124, 124, 135, 135, 142, 142, 144, 144, 153, 153, 159, 159, 168, 168, 180, 180], "q = (1/2, 1/2, 1/2)": [47, 47, 53, 53, 68, 68, 72, 72, 78, 78, 83, 83, 93, 93, 94, 94, 105, 105, 114, 114, 127, 127, 136, 136, 140, 140, 149, 149, 155, 155, 157, 157, 168, 168, 179, 179], "q = (1/2, 1/2, 0)": [47, 47, 55, 55, 65, 65, 73, 73, 83, 83, 83, 83, 88, 88, 96, 96, 101, 101, 116, 116, 124, 124, 132, 132, 141, 141, 145, 145, 156, 156, 159, 159, 170, 170, 180, 180]}, "dispersion_cm-1": {"(ζ, 0, 0)": {"ζ = 0": [0, 0, 0, 39, 41, 42, 48, 57, 64, 68, 72, 83, 91, 93, 97, 100, 103, 109, 113, 119, 122, 124, 127, 137, 138, 139, 145, 149, 152, 153, 160, 168, 169, 170, 184, 192], "ζ = 1/4*": [18, 23, 29, 41, 44, 47, 47, 57, 65, 72, 74, 82, 89, 93, 98, 100, 102, 107, 111, 113, 117, 122, 125, 133, 139, 142, 142, 150, 152, 154, 161, 168, 171, 174, 184, 191], "ζ = 1/2": [28, 36, 37, 38, 39, 48, 57, 62, 66, 76, 78, 83, 84, 91, 98, 100, 101, 103, 105, 112, 115, 121, 125, 126, 140, 141, 144, 151, 152, 155, 164, 169, 172, 177, 186, 189]}, "(0, ζ, 0)": {"ζ = 0": [0, 0, 0, 39, 41, 42, 49, 57, 64, 72, 83, 84, 90, 91, 97, 103, 103, 107, 113, 116, 119, 124, 128, 136, 138, 139, 149, 150, 152, 153, 163, 169, 169, 172, 184, 186], "ζ = 1/4*": [32, 42, 43, 52, 62, 62, 64, 72, 75, 80, 85, 88, 92, 93, 98, 100, 105, 108, 115, 116, 127, 128, 130, 131, 136, 140, 142, 145, 146, 149, 155, 162, 166, 175, 177, 185], "ζ = 1/2": [47, 47, 54, 54, 65, 65, 71, 71, 74, 74, 79, 79, 88, 88, 96, 96, 109, 109, 121, 121, 124, 124, 135, 135, 142, 142, 144, 144, 153, 153, 159, 159, 168, 168, 180, 180]}, "(0, 0, ζ)": {"ζ = 0": [0, 0, 0, 39, 41, 42, 48, 57, 64, 68, 72, 83, 91, 95, 97, 100, 103, 113, 116, 119, 122, 124, 128, 137, 138, 139, 145, 149, 150, 152, 153, 166, 169, 169, 184, 195], "ζ = 1/4*": [16, 17, 34, 38, 39, 41, 50, 56, 64, 70, 71, 83, 87, 91, 101, 102, 104, 112, 116, 117, 121, 124, 126, 136, 137, 139, 144, 150, 152, 153, 157, 166, 169, 171, 183, 193], "ζ = 1/2": [25, 26, 33, 36, 41, 49, 50, 56, 64, 71, 73, 82, 82, 87, 99, 104, 107, 113, 115, 116, 120, 125, 126, 136, 137, 139, 142, 149, 152, 153, 159, 165, 170, 171, 183, 191]}}, "density_of_states": {"bin_width_cm-1": 10, "percent_of_modes": [0, 0, 1, 2, 6, 6, 6, 8, 7, 7, 7, 6, 7, 7, 9, 8, 6, 5, 3, 0]}, "mean_frequency_cm-1": 110, "mean_frequency_by_element_cm-1": {"Sr": 105, "Bi": 76, "Cu": 99, "Se": 127}, "debye_temperature_of_the_mean_frequency_K": 211, "widest_gap_cm-1": 0, "zero_point_energy_meV_per_atom": 20.5, "vibrational_free_energy_meV_per_atom": {"50 K": 19, "100 K": 13, "200 K": -15, "298 K": -55, "600 K": -220, "1000 K": -500}, "vibrational_entropy_J_per_K_mol_atoms": {"50 K": 7.1, "100 K": 18.5, "200 K": 33.8, "298 K": 43.3, "600 K": 60.5, "1000 K": 73.2}, "isochoric_heat_capacity_J_per_K_mol_atoms": {"50 K": 12.1, "100 K": 20.0, "200 K": 23.5, "298 K": 24.3, "600 K": 24.8, "1000 K": 24.9}, "isochoric_specific_heat_at_298_K_J_per_g_K": 0.244, "mean_on_site_force_constant_N_per_m": {"Sr": 62, "Bi": 91, "Cu": 43, "Se": 82}, "rms_displacement_along_one_axis_at_298_K_Å": {"Sr": 0.109, "Bi": 0.108, "Cu": 0.144, "Se": 0.105}, "rms_displacement_along_one_axis_at_0_K_Å": {"Sr": 0.046, "Bi": 0.036, "Cu": 0.057, "Se": 0.045}, "rms_displacement_by_axis_at_298_K_Å": {"Sr": {"a": 0.112, "b": 0.095, "c": 0.116}, "Bi": {"a": 0.108, "b": 0.098, "c": 0.117}, "Cu": {"a": 0.151, "b": 0.14, "c": 0.138}, "Se": {"a": 0.11, "b": 0.097, "c": 0.107}}}, "structure": {"cell": {"a": 8.704, "b": 4.108, "c": 8.971, "beta": 102.7}, "sites": [["Sr", "2e", 0.1774, 0.25, 0.2408], ["Bi", "2e", 0.6671, 0.25, 0.1624], ["Cu", "2e", 0.0724, 0.25, 0.5751], ["Se", "2e", 0.1025, 0.25, 0.8668], ["Se", "2e", 0.5707, 0.25, 0.8261], ["Se", "2e", 0.7842, 0.25, 0.4894]], "relaxed_in": "r²SCAN+rVV10", "starting_structure": "a calculated one from the Alexandria database"}, "ground_state": {"method": "r²SCAN+rVV10", "program": "dft", "energy_above_hull_meV_per_atom": 25, "magnetic_order": "none"}, "notes_on_the_results": {"notes": ["The zone's boundary is listed only where a wave doubles the cell. The softest mode there has 46% of its kinetic energy on Se, 29% on Cu and 25% on Bi.", "The spectrum has no gap wider than 6 cm⁻¹."]}, "run_times": {"this_property": ["r²SCAN+rVV10 single point, 97 runs: from 15 s (12 atoms, 192 k-points) to 83 s (24 atoms, 96 k-points) on 16 vCPUs, summing to 87 min.", "r²SCAN DFPT permittivity and Born charges with their ground state (12 atoms, 72 k-points, 275-point k-mesh for the density and further k-points of its own for the field's response): 2.3 min on 16 vCPUs (AMD EPYC).", "phonopy, phonon spectrum and thermal properties from given force constants (12 atoms): 3 s on 4 vCPUs (AMD EPYC).", "phonopy, phonon density of states from given force constants (12 atoms): 2 s on 4 vCPUs (AMD EPYC).", "phonopy, phonon dispersion from given force constants (12 atoms): 2 s on 4 vCPUs (AMD EPYC).", "Together these used 24 vCPU-hours."]}}